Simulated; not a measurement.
{"formula": "La5Ag4Al", "space_group": "P4/mmm", "property": "relaxed structure and formation energy", "method": {"name": "r²SCAN", "program": "dft", "known_error": "On alloys and other crystals with few anions or none in our tests, it missed measured formation enthalpies by 0.05 eV per atom and volumes by 1.5% on average. Its competing phases and elements may have used any of our builds. Put on one zero, their energies agreed within 0.13 meV per atom in nine of ten, but about one magnetic run in fifty ended in another state."}, "notes": ["A learned potential took the relaxation's first steps, and DFT finished it. No distortion of lower symmetry was looked for, except any that an order of spins or orbitals brings, so the crystal may be unstable against one.", "The hull is built from a list of measured and predicted phases of these elements, in the same method. Most of those were relaxed by a learned potential and then loosely by DFT, which in a few left the potential's cell as it was.", "In our tests the cohesive energies of 22 transition metals missed by 0.4 eV per atom on average, and a compound carries its elements' errors in proportion.", "The states at the Fermi level are averaged over about 0.1 eV.", "A label such as La1 counts that element's sites, in the structure's order.", "The formation energy is relative to double hcp La, fcc Ag and fcc Al.", "Our list of phases has no other structure of this formula, so none was compared."], "structure": {"cell": {"a": 3.801, "c": 19.219}, "sites": [["La", "1a", 0, 0, 0], ["La", "2g", 0, 0, 0.1997], ["La", "2g", 0, 0, 0.4004], ["Ag", "2h", 0.5, 0.5, 0.0991], ["Ag", "2h", 0.5, 0.5, 0.2991], ["Al", "1d", 0.5, 0.5, 0.5]], "relaxed_in": "r²SCAN", "before_relaxation": {"source": "a calculated one from the Alexandria database", "space_group": "P4/mmm", "cell": {"a": 3.799, "c": 19.303}, "sites": [["La", "1a", 0, 0, 0], ["La", "2g", 0, 0, 0.2009], ["La", "2g", 0, 0, 0.4023], ["Ag", "2h", 0.5, 0.5, 0.0998], ["Ag", "2h", 0.5, 0.5, 0.3009], ["Al", "1d", 0.5, 0.5, 0.5]]}}, "values": {"formation_energy_eV_per_atom": -0.288, "energy_above_hull_meV_per_atom": 20, "cohesive_energy_eV_per_atom": 3.76, "band_gap_eV": 0.0, "states_at_fermi_level_per_eV_per_atom": 0.69, "unenhanced_sommerfeld_coefficient_mJ_per_K2_per_mol_of_atoms": 1.62, "density_g_per_cm3": 6.89, "volume_Å3_per_atom": 27.77, "magnetic_order": "none", "dimensions_of_bonding": 3, "is_polar": false, "nearest_neighbours_Å": {"La–Ag": 3.29, "La–Al": 3.3}, "neighbours": {"La1": "8 Ag at 3.29 Å and 6 La (4 at 3.80 and 2 at 3.84 Å)", "La2": "8 Ag (4 at 3.30 and 4 at 3.31 Å) and 6 La (4 at 3.80, 1 at 3.84 and 1 at 3.86 Å)", "La3": "4 Al at 3.30 Å, 4 Ag at 3.32 Å and 6 La (4 at 3.80, 1 at 3.83 and 1 at 3.86 Å)", "Ag1": "8 La (4 at 3.29 and 4 at 3.31 Å)", "Ag2": "8 La (4 at 3.30 and 4 at 3.32 Å)", "Al": "8 La at 3.30 Å [cube]"}, "shortest_distances_of_other_pairs_Å": {"Ag–Ag": 3.8, "Al–Al": 3.8, "Ag–Al": 3.86}, "lowest_mixture_of_other_formulas": [{"formula": "LaAg", "space_group": "Pnma", "share_of_atoms": 0.8, "formation_energy_eV_per_atom": -0.268, "structure_is_by_analogy": true}, {"formula": "LaAl", "space_group": "Cmcm", "share_of_atoms": 0.2, "formation_energy_eV_per_atom": -0.466, "structure_is_from": "the Materials Project"}], "energy_above_that_mixture_meV_per_atom": 20}, "notes_on_the_results": {"notes": ["The relaxed crystal is itself among the listed phases, one from Alexandria.", "No lower state came from starting with parallel or opposed spins."]}, "run_times": {"relaxation_and_ground_state": ["The learned potential PET-MAD, first guess at the structure, which DFT may not use (10 atoms): 11 s on 4 vCPUs (Intel Xeon).", "r²SCAN single point, 10 runs (10 atoms): from 13 s (128 k-points, light settings) to 40 s (128 k-points, spin-polarised, light settings) on 4 vCPUs (AMD EPYC), summing to 4.3 min.", "r²SCAN single point, 2 runs (20 atoms, spin-polarised, light settings): 16 s (81 k-points) and 17 s (64 k-points) on 16 vCPUs (AMD EPYC).", "r²SCAN relaxation (10 atoms, 144 k-points, 5 steps): 11 s on 16 vCPUs (AMD EPYC).", "r²SCAN single point with band energies (10 atoms, 162 k-points, bands at 111 k-points): 16 s on 16 vCPUs (AMD EPYC).", "Together these used 34 vCPU-minutes."]}}